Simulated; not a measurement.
{"title": "Be dissolved in HfC", "series": ["Be in conducting carbides, between the sites", "Be in conducting carbides, on a metal's site", "Be in conducting carbides, on a non-metal's site", "Guests in HfC, between the sites", "Guests in HfC, on the C site", "Guests in HfC, on the Hf site"], "method": "Plane-wave PAW DFT in our DFT code, in a neutral periodic cell of the ideal crystal, of fixed size, at 0 K, with no zero-point energy or spin–orbit coupling. The learned potentials PET-MAD-S 1.6 and PET-OMat-S 1.0 proposed starting structures, and give none of the values. r²SCAN relaxed them with quicker settings: a 2×2×2 k-mesh, a smearing of 0.2 eV, coarser grids, larger cores for a host's late metals, and plane waves that fade out around 390 eV. r²SCAN's energies are single points at those structures, on a 5×5×5 mesh (interpolated from a coarser one) with that cutoff at 390 eV and a search for lower electronic and magnetic states, and are extrapolated from a smearing of 0.1 eV to none. PBEsol, RPBE and optB86b-vdW gave single points on the coarse mesh, with spin only where r²SCAN has moments and with those structures stretched to each one's own lattice, and take r²SCAN's correction for the mesh.", "definitions": "A solution energy is that of putting one guest atom in the crystal, and is positive where that costs energy. The guest comes from hexagonal close-packed Be. A removed host atom goes to a reservoir at either of two limits. Each is where the host meets that pure element (hexagonal close-packed Hf; diamond) or, if that comes first, where the other element's vacancies cost nothing. Each method has its own limits, which are named as in r²SCAN. These are outer bounds, which ignore antisites, the host's other compounds and any that the guest would form. A relaxation volume is by how much the defect would swell a free crystal, from the cell's pressure. The strain energy is roughly what that swelling would take off the solution energy, and hasn't been taken off. A route's highest saddle includes the making of any vacancy, and so is its activation energy in equilibrium, along its easiest direction. Routes and sites that aren't listed aren't compared, and may be lower.", "known_errors": "These solution energies haven't been checked against measurements. Interstitials' barriers in compounds haven't been checked against measurements. In compounds, activation energies were on average 51% off the measured ones, and 9 of 10 were too high. That misses our mark for the values. In tests, a final mesh 1.6 times as dense moved 9 solution energies by 0.03 eV on average (0.9% of their size, and 0.06 eV at most). Cells of twice the size moved 15 solution energies by 0.05 eV on average (1.4% of their size, and 0.19 eV at most). VASP in our DFT code's place moved 9 solution energies by 0.01 eV on average (0.3% of their size, and 0.03 eV at most).", "doubts": ["Some of these results are doubtful; see the notes after them."], "host": {"name": "HfC", "structure": "rock salt", "space_group": "Fm-3m (225)", "r²SCAN lattice constants, Å": [4.641, 4.641, 4.641], "r²SCAN bulk modulus, GPa": 245, "supercell": "128 sites, at least 13.13 Å from their images", "formation energy, eV per atom": {"r²SCAN": -1.14, "PBEsol": -1.0, "RPBE": -0.97, "optB86b-vdW": -1.05}, "r²SCAN mean Bader charges, e": {"Hf": 2.07, "C": -2.07}, "r²SCAN chemical potentials, in eV from the pure elements'": {"Hf-rich (where C vacancies cost nothing)": {"Hf": -0.84, "C": -1.44}, "C-rich": {"Hf": -2.28, "C": 0.0}}}, "sites": {"on the Hf site": {"solution energy, eV": {"against pure Hf": {"r²SCAN": 6.54, "PBEsol": 6.47, "RPBE": 6.05, "optB86b-vdW": 6.31}, "Hf-rich (where C vacancies cost nothing)": {"r²SCAN": 5.71, "PBEsol": 5.68, "RPBE": 5.22, "optB86b-vdW": 5.63}, "C-rich": {"r²SCAN": 4.26, "PBEsol": 4.46, "RPBE": 4.1, "optB86b-vdW": 4.21}}, "agreement": "r²SCAN, PBEsol, RPBE and optB86b-vdW put its value against pure Hf from 6.05 to 6.54 eV, a spread of 7% of r²SCAN's value.", "in r²SCAN": {"guest's nearest atoms' distances, Å": {"C": [1.94, 1.94, 1.94]}, "guest's Bader charge, e": 1.69, "guest's Bader volume, Å³": 2.3, "guest's moment, μB": 0.0, "relaxation volume, Å³": -2.1, "those distances in the perfect crystal, Å": {"C": [2.32, 2.32, 2.32, 2.32, 2.32, 2.32]}, "guest's distance from the site, Å": 0.74, "largest move of a host atom, Å": 0.09, "strain energy of the fixed cell, eV": 0.0, "atoms around the guest (x y z from it, Å)": "C 0.39 0.39 1.86; C 0.39 -1.86 -0.39; C -1.86 0.39 -0.39; Hf 0.42 -1.90 1.89; Hf -1.90 0.42 1.89; Hf -1.90 -1.90 -0.43; C 2.84 0.42 -0.43; C 0.42 2.84 -0.43; C 0.42 0.42 -2.84; C -1.91 -1.91 1.90; Hf 2.73 0.42 1.84; Hf 0.42 2.73 1.84; Hf 2.73 -1.85 -0.43; Hf -1.85 2.73 -0.43; Hf -1.85 0.42 -2.74; Hf 0.42 -1.85 -2.74"}}, "on the C site": {"solution energy, eV": {"against pure C": {"r²SCAN": 3.47, "PBEsol": 3.02, "RPBE": 3.02, "optB86b-vdW": 3.14}, "Hf-rich (where C vacancies cost nothing)": {"r²SCAN": 2.03, "PBEsol": 1.81, "RPBE": 1.9, "optB86b-vdW": 1.73}, "C-rich": {"r²SCAN": 3.47, "PBEsol": 3.02, "RPBE": 3.02, "optB86b-vdW": 3.14}}, "agreement": "r²SCAN, PBEsol, RPBE and optB86b-vdW put its value against pure C from 3.02 to 3.47 eV, a spread of 13% of r²SCAN's value.", "in r²SCAN": {"guest's nearest atoms' distances, Å": {"Hf": [2.45, 2.45, 2.45, 2.45, 2.45, 2.45]}, "guest's Bader charge, e": -0.69, "guest's Bader volume, Å³": 12.3, "guest's moment, μB": 0.0, "relaxation volume, Å³": 5.5, "those distances in the perfect crystal, Å": {"Hf": [2.32, 2.32, 2.32, 2.32, 2.32, 2.32]}, "guest's distance from the site, Å": 0.0, "largest move of a host atom, Å": 0.13, "strain energy of the fixed cell, eV": 0.01, "atoms around the guest (x y z from it, Å)": "Hf 0.00 0.00 2.45; Hf 0.00 2.45 0.00; Hf 2.45 0.00 0.00; Hf 0.00 0.00 -2.45; Hf 0.00 -2.45 0.00; Hf -2.45 0.00 0.00; C 2.32 2.32 0.00; C 0.00 2.32 2.32; C 2.32 0.00 2.32; C -2.32 0.00 -2.32; C -2.32 -2.32 0.00; C 0.00 -2.32 -2.32; C 0.00 2.33 -2.33; C -2.33 2.33 0.00; C 2.33 0.00 -2.33; C -2.33 0.00 2.33; C 2.33 -2.33 0.00; C 0.00 -2.33 2.33"}}, "added, as an interstitial": {"solution energy, eV": {"r²SCAN": 2.83, "PBEsol": 2.75, "RPBE": 2.73, "optB86b-vdW": 2.78}, "agreement": "r²SCAN, PBEsol, RPBE and optB86b-vdW put it from 2.73 to 2.83 eV, a spread of 4% of r²SCAN's value.", "in r²SCAN": {"form": "The guest lies off the sites, 2.0 Å from the nearest.", "guest's nearest atoms' distances, Å": {"C": [1.9, 1.9, 1.9, 1.91], "Hf": [2.22, 2.23, 2.23, 2.23]}, "guest's Bader charge, e": 1.56, "guest's Bader volume, Å³": 1.6, "guest's moment, μB": 0.0, "relaxation volume, Å³": 7.8, "atoms around the guest (x y z from it, Å)": "C -1.10 1.09 1.09; C 1.09 1.09 -1.10; C 1.09 -1.10 1.09; C -1.10 -1.10 -1.10; Hf 1.28 1.28 1.28; Hf -1.29 1.27 -1.29; Hf -1.29 -1.29 1.27; Hf 1.27 -1.29 -1.29", "strain energy of the fixed cell, eV": 0.03}}}, "compared": {"Hf-rich (where C vacancies cost nothing)": {"lowest of these sites": {"r²SCAN": "C site", "PBEsol": "C site", "RPBE": "C site", "optB86b-vdW": "C site"}, "each route's highest saddle over the guest on its lowest site, or in a pair with a vacancy where that lies lower, eV": {"as an interstitial": {"r²SCAN": 2.61, "PBEsol": 2.83, "RPBE": 2.56, "optB86b-vdW": 2.83}, "by Hf vacancies": {"r²SCAN": 13.67, "PBEsol": 13.5, "RPBE": 12.2, "optB86b-vdW": 13.8}, "by C vacancies": {"r²SCAN": 2.68, "PBEsol": 2.62, "RPBE": 2.39, "optB86b-vdW": 2.65}}, "such a pair's depth under the lowest site, with its vacancy paid for and with no clusters, eV": {"on C sites": {"r²SCAN": 0.09, "PBEsol": 0.07, "RPBE": 0.09, "optB86b-vdW": 0.08}}, "lowest of these routes": {"r²SCAN": "as an interstitial", "PBEsol": "by C vacancies", "RPBE": "by C vacancies", "optB86b-vdW": "by C vacancies"}}, "C-rich": {"lowest of these sites": {"r²SCAN": "interstitial", "PBEsol": "interstitial", "RPBE": "interstitial", "optB86b-vdW": "interstitial"}, "each route's highest saddle over the guest on its lowest site, eV": {"as an interstitial": {"r²SCAN": 1.72, "PBEsol": 1.81, "RPBE": 1.64, "optB86b-vdW": 1.7}, "by Hf vacancies": {"r²SCAN": 9.89, "PBEsol": 10.04, "RPBE": 9.05, "optB86b-vdW": 9.83}, "by C vacancies": {"r²SCAN": 4.68, "PBEsol": 4.03, "RPBE": 3.72, "optB86b-vdW": 4.35}}, "lowest of these routes": {"r²SCAN": "as an interstitial", "PBEsol": "as an interstitial", "RPBE": "as an interstitial", "optB86b-vdW": "as an interstitial"}}}, "notes_on_the_results": {"doubts": ["The route by Hf vacancies has doubts, which its own record lists."]}, "run_times": ["r²SCAN relaxation of the perfect supercell, in our DFT code (128 atoms): 133 s on 16 vCPUs (AMD EPYC).", "r²SCAN single points at the full cutoff, on the fine mesh with a search for lower electronic states, and on the coarse mesh, in our DFT code (128 atoms): 695 s on 32 vCPUs (AMD EPYC).", "single points in PBEsol, RPBE, optB86b-vdW, in our DFT code (128 atoms): 339 s on 8 vCPUs (AMD EPYC).", "relaxations of a reference crystal or molecule in each functional, in our DFT code, 8 runs (2 to 8 atoms): 4 to 20 s each on 8 vCPUs (AMD EPYC).", "a search for single sites' forms with the learned potential PET-OMat-S 1.0, which only proposes structures, 2 runs (128 atoms): 57 to 170 s each on 4 vCPUs (AMD EPYC).", "r²SCAN relaxations of one site, in our DFT code, 2 runs (128 atoms): 262 to 509 s each on 8 vCPUs (AMD EPYC 9755).", "r²SCAN single points at the full cutoff, on the fine mesh with a search for lower electronic states, and on the coarse mesh, in our DFT code, 4 runs (128 to 129 atoms): 37 to 47 s each on one H100.", "single points in PBEsol, RPBE, optB86b-vdW, in our DFT code, 3 runs (128 to 129 atoms): 11 to 16 s each on one H100.", "a search for forms and paths with the learned potential PET-OMat-S 1.0, which only proposes structures (129 atoms): 216 s on 8 vCPUs (Intel Xeon).", "a stretch of the search for the lowest path, which is many r²SCAN relaxations and elastic bands, in our DFT code (129 atoms): 65 s on one H100."]}